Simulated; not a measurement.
{"material": "amorphous Ti₇₅Ta₂₅ oxide", "family": "optical oxide films and glasses", "design": {"base": "Ti", "second": "Ta", "second_percent": 25, "third": null, "third_percent": 0, "fourth": null, "fourth_percent": 0}, "nominal_atomic_percent": {"O": 68.0, "Ta": 8.0, "Ti": 24.0}, "method": "The learned potential PET-MAD-S 1.6 cooled 6 melts of about 100 atoms (starting temperature 3600 to 4300 K) at 79 to 94 K/ps, with its pressure corrected to DFT's, to 45% of their starting temperature, and then to 300 K in a few ps. r²SCAN+rVV10 then relaxed each glass's atoms and volume at 0 K. Springs kept the hot anions from pairing. So fast a quench leaves more disorder than a real glass has, and the composition may really crystallise or unmix. VASP then calculated the cells in r²SCAN+rVV10 at one k-point, without spin. A learned potential proposes how the ions follow a strain or a field, and directions in which it slides are pinned. That can leave one cell's modulus a fifth too high. The moduli are Voigt's averages, an upper bound. Neighbours are counted within 1.32 times the cation's usual distance to its three nearest anions, and their means are over the cations. The mean bond length averages each kind of bond's median. The formation energy is from the elements' crystals and molecules, with no correction. The electrons' responses are plain r²SCAN's. The spectrum is of independent electrons on a finer mesh, with the empty bands raised by HSE06's shift. Tauc's line is fitted where α is 30,000 to 200,000 per cm, and no gap is given where it ends well below the cells' lowest transitions. The index is at 633 nm, from ε∞ in a finite field, with that spectrum's dispersion.", "check_against_measurements": {"summary": "Against measurements on dense films and bulk glasses of oxides and oxynitrides, this method's mean error, and its root-mean-square error in a change, were: density 1% low and 5% (45 cases); Young's modulus 18% low and 21% (29 cases); index 1% high and 3% (34 cases); dielectric constant κ 3% low and 37% (76 cases); Tauc gap 13% low and 23% (31 cases, and 1 with no value). Over amorphous materials of all sorts, they were 1% high and 2% for 50 bond lengths, and 1% high and 13% for 53 coordination numbers. No formation energy or thermal conductivity was compared.", "properties": {"density": {"bar": "met", "least_change_taken_as_resolved": "12%"}, "Young's modulus": {"bar": "missed, with an error in a change of 21% (23% among films), against a bar of 11% and 64% for predicting no change", "least_change_taken_as_resolved": "26%"}, "refractive index": {"bar": "missed, with an error in a change of 4.1% among films, against a bar of 3.5% and 19% for predicting no change", "least_change_taken_as_resolved": "7%"}, "dielectric constant κ": {"bar": "missed, with an error in a change of 37% (45% among films), against a bar of 15% and 90% for predicting no change", "least_change_taken_as_resolved": "57%"}, "Tauc gap": {"bar": "missed, with an error in a change of 23%, against a bar of 9% and 39% for predicting no change", "least_change_taken_as_resolved": "26%"}, "mean bond length": {"bar": "missed, with an error in a change of 2.7% among films, against a bar of 2% and 22% for predicting no change", "least_change_taken_as_resolved": "4%"}, "mean coordination number": {"bar": "missed, with an error in a change of 13% (15% among films), against a bar of 10% and 69% for predicting no change", "least_change_taken_as_resolved": "17%"}}}, "density_g_per_cm3": {"mean": 5.083, "standard_error": 0.056, "cells": 6}, "youngs_modulus_gpa": {"mean": 107.505, "standard_error": 5.51, "cells": 6}, "refractive_index": {"mean": 2.33, "standard_error": 0.022, "cells": 4}, "static_dielectric_constant": {"mean": 25.81, "standard_error": 2.028, "cells": 4}, "tauc_gap_ev": {"mean": 4.151, "standard_error": 0.034, "cells": 4}, "mean_coordination": {"mean": 5.573, "standard_error": 0.03, "cells": 6}, "mean_bond_length_angstrom": {"mean": 1.938, "standard_error": 0.007, "cells": 6}, "formation_energy_ev_per_atom": {"mean": -3.208, "standard_error": 0.004, "cells": 6}, "neighbours": {"O": {"Ta": {"number": 0.713, "median_distance_angstrom": 1.986}, "Ti": {"number": 1.909, "median_distance_angstrom": 1.92}}, "Ta": {"O": {"number": 6.062, "median_distance_angstrom": 1.986}}, "Ti": {"O": {"number": 5.41, "median_distance_angstrom": 1.92}}}, "spectrum": {"note": "Near and below the gap it includes the defect states that so fast a quench leaves.", "photon_energy_ev": [3.2, 3.7, 4.2, 4.7, 5.2, 5.7, 6.2, 6.7, 7.2], "epsilon_2": [0.0, 0.0, 0.074, 1.621, 4.824, 6.681, 6.689, 6.183, 5.728]}, "notes_on_the_results": {"remarks": ["HSE06's highest filled and lowest empty levels at Γ, which may be a defect's, lie 4.23, 4.09, 4.09, 4.26 eV apart in the cells. It puts the six levels on each side of the gap 1.18 eV further apart, on average, than r²SCAN does.", "Tauc's line is fitted to the cells' mean r²SCAN spectrum of independent electrons, raised by that much, where α is 30,000 to 200,000 cm⁻¹. α first reaches 10,000 cm⁻¹ at 4.30 eV and 100,000 cm⁻¹ at 4.65 eV.", "The cells' own indices are 2.320, 2.325, 2.285, 2.389, and those cells' mean density is 5.067 g/cm³."]}, "run_times": ["melt and quench on the learned potential PET-MAD-S 1.6 (with VASP's single points, to correct its pressure), 6 runs (100 atoms): 5,771 to 8,855 s each on 4 vCPUs (AMD EPYC).", "r²SCAN+rVV10 relaxation in VASP, 6 runs (100 atoms): 538 to 2,302 s each on 16 vCPUs (AMD EPYC, Intel Xeon).", "r²SCAN response to a field in VASP, 4 runs (100 atoms): 1,622 to 2,335 s each on 16 vCPUs (AMD EPYC).", "r²SCAN+rVV10 force constants in VASP, 4 runs (100 atoms): 566 to 874 s each on 16 vCPUs (AMD EPYC, Intel Xeon).", "r²SCAN+rVV10 elastic constants in VASP, 6 runs (100 atoms): 1,072 to 2,740 s each on 16 vCPUs (AMD EPYC, Intel Xeon).", "HSE06 levels in VASP, 4 runs (100 atoms): 188 to 280 s each on 16 vCPUs (AMD EPYC, Intel Xeon).", "r²SCAN optical spectrum in VASP, 4 runs (100 atoms): 549 to 1,086 s each on 16 vCPUs (AMD EPYC)."]}